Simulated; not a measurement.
{"formula": "BaCu2SnSeS3", "space_group": "P1", "property": "electronic permittivity and Born charges", "method": {"name": "HSE06 perturbation theory, with the ions held, on the structure from r²SCAN+rVV10", "program": "dft", "known_error": "In our tests of HSE06 on 19 crystals without moments, the electronic permittivity was typically 2% from the measured one, and at worst 35% too low."}, "notes": ["The indices and the reflectance, at normal incidence, hold well below the gap and above the vibrations, and the polarisability is by Clausius and Mossotti's relation. A single permittivity is a mean over directions, and the single index and the reflectance follow from the mean electronic permittivity. The principal indices are listed lowest first, and the birefringence is their spread.", "Tensors have x along a and y in the plane of a and b, and a Born tensor is that of the atom at its site's listed position, with a row for each direction of the field. An element's sites are numbered in the structure's order.", "The structure's stability wasn't tested in HSE06.", "The values leave out spin–orbit coupling.", "The remaining notes are on the crystal's structure and ground state.", "r²SCAN+rVV10 puts Cu's and Ag's filled d levels too high, so such a compound's gap is typically 0.6 to 1.1 eV too narrow, and can close."], "caution": "Some of these results are doubtful; see the notes after them.", "values": {"electronic_permittivity": 6.05, "refractive_index": 2.46, "principal_refractive_indices": [2.245, 2.498, 2.621], "birefringence": 0.375, "reflectance_below_the_gap": 0.178, "electronic_polarisability_Å3_per_formula_unit": 29.0, "electronic_permittivity_tensor": [[6.3, 0.24, 0.14], [0.24, 5.3, 0.59], [0.14, 0.59, 6.55]], "born_charges_e": [{"site": "Ba", "mean": 2.76, "tensor": [[2.73, -0.18, -0.31], [-0.23, 2.97, -0.24], [-0.27, -0.28, 2.57]]}, {"site": "Cu1", "mean": 0.56, "tensor": [[0.74, 0.23, -0.14], [0.13, 0.27, 0.13], [-0.23, 0.1, 0.68]]}, {"site": "Cu2", "mean": 0.62, "tensor": [[0.84, 0.15, -0.21], [0.16, 0.36, 0.08], [-0.05, 0.09, 0.65]]}, {"site": "Sn", "mean": 3.1, "tensor": [[3.32, -0.47, 0.17], [-0.23, 2.9, 0.21], [0.03, 0.35, 3.09]]}, {"site": "Se", "mean": -1.71, "tensor": [[-1.6, 0.31, 0.2], [0.14, -1.58, -0.12], [0.29, 0.04, -1.93]]}, {"site": "S1", "mean": -1.72, "tensor": [[-1.67, 0.19, 0.16], [0.27, -1.3, -0.02], [0.2, -0.1, -2.18]]}, {"site": "S2", "mean": -1.89, "tensor": [[-2.17, -0.11, -0.04], [-0.01, -1.98, 0.13], [-0.05, -0.1, -1.51]]}, {"site": "S3", "mean": -1.73, "tensor": [[-2.2, -0.11, 0.17], [-0.21, -1.63, -0.17], [0.08, -0.1, -1.36]]}]}, "structure": {"cell": {"a": 6.273, "b": 6.442, "c": 6.338, "alpha": 60.68, "beta": 60.45, "gamma": 79.04}, "sites": [["Ba", "1a", 0, 0, 0], ["Cu", "1a", 0.1981, 0.6132, 0.6552], ["Cu", "1a", 0.7738, 0.3732, 0.4918], ["Sn", "1a", 0.4936, 0.4932, 0.0094], ["Se", "1a", 0.4927, 0.8483, 0.5853], ["S", "1a", 0.1379, 0.4909, 0.4174], ["S", "1a", 0.5048, 0.1598, 0.9288], ["S", "1a", 0.8502, 0.4955, 0.0648]], "relaxed_in": "r²SCAN+rVV10", "starting_structure": "a calculated one from the Open Quantum Materials Database"}, "ground_state": {"method": "r²SCAN+rVV10", "program": "dft", "energy_above_hull_meV_per_atom": 34, "magnetic_order": "none"}, "notes_on_the_results": {"notes": ["Where the gap without exact exchange is narrow or closed, as it is here, HSE06's electronic permittivity can be far off.", "The remaining notes are on the crystal's structure and ground state.", "The crystal's relaxation moved far from the starting structure."]}, "run_times": {"this_property": ["HSE06 single point (8 atoms, 4×4×4 k-mesh): 27 s on 16 vCPUs (AMD EPYC).", "HSE06 DFPT permittivity and Born charges with their ground state (8 atoms, 4×4×4 k-mesh, further k-points of its own for the field's response): 3.4 min on 32 vCPUs (AMD EPYC).", "Together these used 2.0 vCPU-hours."]}}